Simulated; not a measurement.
{"formula": "K3ScV2O8", "space_group": "P-3m1", "property": "Bader charges", "method": {"name": "r²SCAN, with Bader's analysis of the density", "program": "our DFT code", "known_error": "In our tests on over 100 crystals, our DFT code's and VASP's mean charges of an element differed by 0.01 e in the median, and by about 0.3 e at most, in perchlorates, where our DFT code's match a calculation with all the electrons."}, "notes": ["Sites are numbered by element in the order of the structure's list, and are given only where an element's atoms differ by 0.05 e or more.", "A Bader charge is not an oxidation state: in a salt it's usually smaller, and in an alloy it also counts how the atoms share the space.", "Our own script averages the atoms' charges, and gives any maximum of the density on a bond between two like atoms of a non-metal or metalloid to those atoms.", "The remaining notes are on the crystal's structure and ground state.", "In a chromate or an alkali metal's vanadate, the gap in r²SCAN can be too wide, as four were by 15 to 23% in our tests."], "values": {"mean_charges_e": {"K": 0.86, "Sc": 2.16, "V": 2.24, "O": -1.15}, "charges_of_unlike_sites_e": {"O1": -1.02, "O2": -1.2}, "mean_basin_volumes_Å3": {"K": 18.7, "Sc": 8.4, "V": 7.4, "O": 16.7}}, "structure": {"cell": {"a": 5.755, "c": 7.422}, "sites": [["K", "1a", 0, 0, 0], ["K", "2d", "1/3", "2/3", 0.317], ["Sc", "1b", 0, 0, 0.5], ["V", "2d", "1/3", "2/3", 0.7502], ["O", "2d", "1/3", "2/3", 0.9718], ["O", "6i", 0.1704, 0.8296, 0.6681]], "relaxed_in": "r²SCAN", "starting_structure": "a measured one from the Crystallography Open Database"}, "ground_state": {"method": "r²SCAN", "program": "our DFT code", "energy_above_hull_meV_per_atom": 0, "magnetic_order": "none"}, "run_times": {"this_property": ["Our DFT code, r²SCAN single point with Bader charges (14 atoms, 240 k-points): 15 s on 4 vCPUs (AMD EPYC)."]}}